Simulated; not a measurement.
{"series": "A free film of a compound in the phase zinc blende (F-43m) with (110) faces, 5 layers of cations thick, at its crystal's own lattice, bare", "what_changes": "the compound", "about": "These values are gathered from the members' own records, and the series may have further members that aren't given here. A pair of members is compared in the methods that have both. The methods disagree on it if two put it in opposite orders, each by more than any stated margin, and it's otherwise too close to tell if one is within that margin. Signs are counted likewise. A percentage is null where the mean size is within the margin. Agreement between methods doesn't show that they're right.", "quantities": [{"quantity": "the mean surface energy of its two faces, in J/m²", "methods_and_checks": ["Single points, in VASP unless another code is named, on r²SCAN+rVV10 structures that the learned potential PET-MAD searched, at 0 K with static nuclei. One-shot HSE06 is HSE06's energy and levels on r²SCAN+rVV10's orbitals, without self-consistency. r²SCAN+rVV10's bare surface energies, as means over Wulff shapes, against 17 measured on oxides, nearly all by calorimetry on powders: 28% off on average (our mark is 25%), and 7 are too large in size; the changes between them are 79% off (mark 50%), and 37 of 49 go the right way. This missed our marks. The measurements disagree too: monoclinic ZrO2 has 3.45 J/m² by its heat of solution (Radha et al., 2009), and 1.93 by that of adsorbing water (Drazin and Castro, 2015). r²SCAN+rVV10's shifts of the outer atoms, against 18 from diffraction on TiO2, Al2O3, MgO and ZnO: 64% off on average (our mark is 40%), and 12 are too large in size; 16 of 18 have the right sign. This missed our marks. A search with twice the effort, from another seed, found a lower form, by over 0.02 J/m², in 0 of 40 bare films that keep their phase. The largest gain was 0.00 J/m², or 0% of their mean surface energy. The records give the forms so found, but a film with no such start may have missed as much."], "members": [{"member": "AlN", "r²SCAN+rVV10": 2.749, "r²SCAN": 2.555, "PBEsol": 2.466, "LDA": 2.601, "one-shot HSE06": 2.468, "HSE06": 2.461}, {"member": "GaN", "r²SCAN+rVV10": 2.259, "r²SCAN": 2.035, "PBEsol": 1.944, "LDA": 2.131, "one-shot HSE06": 1.943, "HSE06": 1.937}, {"member": "ZnO", "r²SCAN+rVV10": 1.341, "r²SCAN": 1.161, "PBEsol": 1.042, "LDA": 1.204, "one-shot HSE06": 1.033, "HSE06": 1.029}], "agreement": {"margin": 0.02, "all methods": {"on_each_member's_sign": {"agree": 3, "disagree": 0}, "on_each_pair's_order": {"agree": 3, "disagree": 0}}, "r²SCAN against r²SCAN+rVV10": {"on_each_member's_sign": {"agree": 3, "disagree": 0}, "on_each_pair's_order": {"agree": 3, "disagree": 0}, "mean_difference": -0.199, "mean_absolute_difference_as_percent_of_the_mean_size": 9.4, "mean_absolute_difference_in_changes_between_members_as_percent_of_their_mean_size": 3.1}, "PBEsol against r²SCAN+rVV10": {"on_each_member's_sign": {"agree": 3, "disagree": 0}, "on_each_pair's_order": {"agree": 3, "disagree": 0}, "mean_difference": -0.299, "mean_absolute_difference_as_percent_of_the_mean_size": 14.1, "mean_absolute_difference_in_changes_between_members_as_percent_of_their_mean_size": 2.3}, "LDA against r²SCAN+rVV10": {"on_each_member's_sign": {"agree": 3, "disagree": 0}, "on_each_pair's_order": {"agree": 3, "disagree": 0}, "mean_difference": -0.138, "mean_absolute_difference_as_percent_of_the_mean_size": 6.5, "mean_absolute_difference_in_changes_between_members_as_percent_of_their_mean_size": 1.4}, "one-shot HSE06 against r²SCAN+rVV10": {"on_each_member's_sign": {"agree": 3, "disagree": 0}, "on_each_pair's_order": {"agree": 3, "disagree": 0}, "mean_difference": -0.302, "mean_absolute_difference_as_percent_of_the_mean_size": 14.3, "mean_absolute_difference_in_changes_between_members_as_percent_of_their_mean_size": 2.5}, "HSE06 against r²SCAN+rVV10": {"on_each_member's_sign": {"agree": 3, "disagree": 0}, "on_each_pair's_order": {"agree": 3, "disagree": 0}, "mean_difference": -0.307, "mean_absolute_difference_as_percent_of_the_mean_size": 14.5, "mean_absolute_difference_in_changes_between_members_as_percent_of_their_mean_size": 2.4}}}, {"quantity": "the film's energy over the compound's usual crystal, in meV per cation", "methods_and_checks": ["Single points, in VASP unless another code is named, on r²SCAN+rVV10 structures that the learned potential PET-MAD searched, at 0 K with static nuclei. One-shot HSE06 is HSE06's energy and levels on r²SCAN+rVV10's orbitals, without self-consistency. r²SCAN+rVV10's bare surface energies, as means over Wulff shapes, against 17 measured on oxides, nearly all by calorimetry on powders: 28% off on average (our mark is 25%), and 7 are too large in size; the changes between them are 79% off (mark 50%), and 37 of 49 go the right way. This missed our marks. The measurements disagree too: monoclinic ZrO2 has 3.45 J/m² by its heat of solution (Radha et al., 2009), and 1.93 by that of adsorbing water (Drazin and Castro, 2015). r²SCAN+rVV10's shifts of the outer atoms, against 18 from diffraction on TiO2, Al2O3, MgO and ZnO: 64% off on average (our mark is 40%), and 12 are too large in size; 16 of 18 have the right sign. This missed our marks. A search with twice the effort, from another seed, found a lower form, by over 0.02 J/m², in 0 of 40 bare films that keep their phase. The largest gain was 0.00 J/m², or 0% of their mean surface energy. The records give the forms so found, but a film with no such start may have missed as much."], "members": [{"member": "AlN", "r²SCAN+rVV10": 971.3, "r²SCAN": 906.6, "PBEsol": 873.2, "LDA": 919.2, "one-shot HSE06": 880.4, "HSE06": 878.2}, {"member": "GaN", "r²SCAN+rVV10": 821.3, "r²SCAN": 741.5, "PBEsol": 707.1, "LDA": 773.6, "one-shot HSE06": 712.8, "HSE06": 710.9}, {"member": "ZnO", "r²SCAN+rVV10": 506.2, "r²SCAN": 441.0, "PBEsol": 393.9, "LDA": 452.5, "one-shot HSE06": 399.3, "HSE06": 397.9}], "agreement": {"margin": 3.0, "all methods": {"on_each_member's_sign": {"agree": 3, "disagree": 0}, "on_each_pair's_order": {"agree": 3, "disagree": 0}}, "r²SCAN against r²SCAN+rVV10": {"on_each_member's_sign": {"agree": 3, "disagree": 0}, "on_each_pair's_order": {"agree": 3, "disagree": 0}, "mean_difference": -69.9, "mean_absolute_difference_as_percent_of_the_mean_size": 9.1, "mean_absolute_difference_in_changes_between_members_as_percent_of_their_mean_size": 3.2}, "PBEsol against r²SCAN+rVV10": {"on_each_member's_sign": {"agree": 3, "disagree": 0}, "on_each_pair's_order": {"agree": 3, "disagree": 0}, "mean_difference": -108.0, "mean_absolute_difference_as_percent_of_the_mean_size": 14.1, "mean_absolute_difference_in_changes_between_members_as_percent_of_their_mean_size": 3.5}, "LDA against r²SCAN+rVV10": {"on_each_member's_sign": {"agree": 3, "disagree": 0}, "on_each_pair's_order": {"agree": 3, "disagree": 0}, "mean_difference": -51.2, "mean_absolute_difference_as_percent_of_the_mean_size": 6.7, "mean_absolute_difference_in_changes_between_members_as_percent_of_their_mean_size": 1.3}, "one-shot HSE06 against r²SCAN+rVV10": {"on_each_member's_sign": {"agree": 3, "disagree": 0}, "on_each_pair's_order": {"agree": 3, "disagree": 0}, "mean_difference": -102.0, "mean_absolute_difference_as_percent_of_the_mean_size": 13.3, "mean_absolute_difference_in_changes_between_members_as_percent_of_their_mean_size": 3.8}, "HSE06 against r²SCAN+rVV10": {"on_each_member's_sign": {"agree": 3, "disagree": 0}, "on_each_pair's_order": {"agree": 3, "disagree": 0}, "mean_difference": -104.0, "mean_absolute_difference_as_percent_of_the_mean_size": 13.6, "mean_absolute_difference_in_changes_between_members_as_percent_of_their_mean_size": 3.7}}}, {"quantity": "the film's gap, in eV", "methods_and_checks": ["Single points, in VASP unless another code is named, on r²SCAN+rVV10 structures that the learned potential PET-MAD searched, at 0 K with static nuclei. One-shot HSE06 is HSE06's energy and levels on r²SCAN+rVV10's orbitals, without self-consistency. The crystals' ionisation energies in HSE06, one-shot or self-consistent, against 9 from photoemission on oxides and GaN: 7% off on average (our mark is 10%), and 3 are too large in size; the changes between them are 71% off (mark 50%), and 24 of 27 go the right way. This missed our marks. A search with twice the effort, from another seed, found a lower form, by over 0.02 J/m², in 0 of 40 bare films that keep their phase. The largest gain was 0.00 J/m², or 0% of their mean surface energy. The records give the forms so found, but a film with no such start may have missed as much. One-shot gaps are wider than self-consistent ones by 10% in TiO2, 32% in CeO2, and within 5% of them in our other compounds that had both."], "members": [{"member": "AlN", "r²SCAN+rVV10": 2.79, "one-shot HSE06": 3.54, "HSE06": 3.56}, {"member": "GaN", "r²SCAN+rVV10": 1.84, "one-shot HSE06": 2.72, "HSE06": 2.72}, {"member": "ZnO", "r²SCAN+rVV10": 1.57, "one-shot HSE06": 2.89, "HSE06": 2.83}], "agreement": {"margin": 0.05, "all methods": {"on_each_member's_sign": {"agree": 3, "disagree": 0}, "on_each_pair's_order": {"agree": 2, "disagree": 1}}, "one-shot HSE06 against r²SCAN+rVV10": {"on_each_member's_sign": {"agree": 3, "disagree": 0}, "on_each_pair's_order": {"agree": 2, "disagree": 1}, "mean_difference": 0.983, "mean_absolute_difference_as_percent_of_the_mean_size": 47.6, "mean_absolute_difference_in_changes_between_members_as_percent_of_their_mean_size": 46.7}, "HSE06 against r²SCAN+rVV10": {"on_each_member's_sign": {"agree": 3, "disagree": 0}, "on_each_pair's_order": {"agree": 2, "disagree": 1}, "mean_difference": 0.97, "mean_absolute_difference_as_percent_of_the_mean_size": 46.9, "mean_absolute_difference_in_changes_between_members_as_percent_of_their_mean_size": 40.2}}}, {"quantity": "the crystal's ionisation energy through the film's faces, as their mean, in eV", "methods_and_checks": ["Single points, in VASP unless another code is named, on r²SCAN+rVV10 structures that the learned potential PET-MAD searched, at 0 K with static nuclei. One-shot HSE06 is HSE06's energy and levels on r²SCAN+rVV10's orbitals, without self-consistency. The crystals' ionisation energies in HSE06, one-shot or self-consistent, against 9 from photoemission on oxides and GaN: 7% off on average (our mark is 10%), and 3 are too large in size; the changes between them are 71% off (mark 50%), and 24 of 27 go the right way. This missed our marks. A search with twice the effort, from another seed, found a lower form, by over 0.02 J/m², in 0 of 40 bare films that keep their phase. The largest gain was 0.00 J/m², or 0% of their mean surface energy. The records give the forms so found, but a film with no such start may have missed as much. One-shot gaps are wider than self-consistent ones by 10% in TiO2, 32% in CeO2, and within 5% of them in our other compounds that had both."], "members": [{"member": "AlN", "r²SCAN+rVV10": 6.59, "one-shot HSE06": 7.16, "HSE06": 7.04}, {"member": "GaN", "r²SCAN+rVV10": 6.25, "one-shot HSE06": 6.8, "HSE06": 6.66}, {"member": "ZnO", "r²SCAN+rVV10": 6.28, "one-shot HSE06": 7.33, "HSE06": 7.06}], "agreement": {"margin": 0.05, "all methods": {"on_each_member's_sign": {"agree": 3, "disagree": 0}, "on_each_pair's_order": {"agree": 1, "disagree": 1, "too_close_to_tell": 1}}, "one-shot HSE06 against r²SCAN+rVV10": {"on_each_member's_sign": {"agree": 3, "disagree": 0}, "on_each_pair's_order": {"agree": 1, "disagree": 1, "too_close_to_tell": 1}, "mean_difference": 0.723, "mean_absolute_difference_as_percent_of_the_mean_size": 11.3, "mean_absolute_difference_in_changes_between_members_as_percent_of_their_mean_size": 147.1}, "HSE06 against r²SCAN+rVV10": {"on_each_member's_sign": {"agree": 3, "disagree": 0}, "on_each_pair's_order": {"agree": 1, "disagree": 0, "too_close_to_tell": 2}, "mean_difference": 0.547, "mean_absolute_difference_as_percent_of_the_mean_size": 8.6, "mean_absolute_difference_in_changes_between_members_as_percent_of_their_mean_size": 108.8}}}, {"quantity": "the mean surface stress, in N/m", "methods_and_checks": ["Single points, in VASP unless another code is named, on r²SCAN+rVV10 structures that the learned potential PET-MAD searched, at 0 K with static nuclei. One-shot HSE06 is HSE06's energy and levels on r²SCAN+rVV10's orbitals, without self-consistency. It hasn't been checked against measurements. A search with twice the effort, from another seed, found a lower form, by over 0.02 J/m², in 0 of 40 bare films that keep their phase. The largest gain was 0.00 J/m², or 0% of their mean surface energy. The records give the forms so found, but a film with no such start may have missed as much."], "members": [{"member": "AlN", "r²SCAN+rVV10": -0.87}, {"member": "GaN", "r²SCAN+rVV10": -0.46}, {"member": "ZnO", "r²SCAN+rVV10": -0.79}]}]}